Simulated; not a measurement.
{"formula": "NaBa3SbO6", "space_group": "R-3c", "property": "large polarons", "method": {"name": "r²SCAN, by Fröhlich's model and Feynman's solution of it, from the band masses, the Born charges and the vibrations at Γ", "program": "dft", "known_error": "In our tests on six simple semiconductors and halides, the electrons' coupling lay within 20% of the value that follows from measurements in five (listed by Devreese, arXiv:cond-mat/0004497) and was half of it in CuCl (whose measured phonon we took from memory), and holes, edges of d or f bands and compounds of Pb, Bi or Po weren't tested."}, "notes": ["Spin–orbit coupling is left out. Where an edge is made of the levels of Sb, other than s levels, it can change that carrier's mass severalfold, and the other values change with the mass.", "Masses are in electron masses, at the polar phonons' energy from each band edge, and α is the Fröhlich coupling. The model leaves out short-range forces, which can trap a carrier whatever its α.", "Here k is in the reciprocal vectors of the cell that is given.", "The remaining notes are on the crystal's structure and ground state.", "The gap in r²SCAN is typically 20 to 30% too narrow, by our tests."], "structure": {"cell": {"a": 10.283, "c": 11.958}, "sites": [["Na", "6a", 0, 0, 0.25], ["Ba", "18e", 0.3502, 0, 0.25], ["Sb", "6b", 0, 0, 0], ["O", "36f", 0.0176, 0.1677, 0.4012]], "relaxed_in": "r²SCAN", "starting_structure": "a calculated one from the Materials Project"}, "values": {"electron_frohlich_coupling": 2.23, "electron_polaron_binding_meV": 120, "electron_polaron_mass_m_e": 0.68, "hole_frohlich_coupling": 5.45, "hole_polaron_binding_meV": 308, "hole_polaron_mass_m_e": null, "mean_longitudinal_polar_phonon_meV": 52}, "ground_state": {"method": "r²SCAN", "program": "dft", "energy_above_hull_meV_per_atom": 0, "magnetic_order": "none"}, "notes_on_the_results": {"notes": ["ε∞ is 3.66 and ε₀ is 14.0, and 1/ε∞ − 1/ε₀, as a mean over directions, is 0.201. The longitudinal polar modes that screen most lie between 25 and 75 meV. One mean stands for them only roughly.", "Electrons, at Γ: the conductivity mass is 0.44, and α uses ⟨√m⟩² = 0.44. Summed over the polar modes, α is 2.23, and with a mean phonon of 52 meV the length √(ħ/2mω) is 12.9 Å. The polaron is bound by 120 meV, and its mass is 0.68.", "Holes, at the zone-boundary point k = (0.5, 0.5, 0): the conductivity mass is 2.5, and α uses ⟨√m⟩² = 2.6. Summed over the polar modes, α is 5.45, and with a mean phonon of 52 meV the length √(ħ/2mω) is 5.3 Å. The polaron is bound by 308 meV, and its mass is 15. With the band's anisotropy, the coupling is taken to add to the polaron's mass as α = 5.76 would in a round band. The polaron's mass counts as no value, since at so strong a coupling it rises steeply with any error in α, and the carrier may trap itself."]}, "run_times": {"this_property": ["r²SCAN DFPT Γ-point phonons, permittivity and Born charges with their ground state (22 atoms, 32 k-points, further k-points of its own for the field's response): 69 s on 16 vCPUs (Intel Xeon).", "r²SCAN single point with band energies, 2 runs (22 atoms, 32 k-points): 13 s (bands at 56 k-points) and 23 s (bands at 105 k-points) on 16 vCPUs (AMD EPYC).", "Together these used 28 vCPU-minutes."]}}